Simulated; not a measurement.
{"formula": "SrZn2As2", "space_group": "I4/mmm", "property": "elastic stiffness", "method": {"name": "r²SCAN, from the stresses under strains of about 1% with the atoms relaxed, at 0 K", "program": "dft", "known_error": "In our tests of r²SCAN on semiconductors and insulators without moments, the bulk modulus was typically 6% from the measured one (167 crystals), and the shear modulus 4%, mostly too high (57). The strained cells have tetrahedra with Blöchl's correction."}, "notes": ["The constants are the independent ones, in Voigt's notation, with x along a and y in the plane of a and b.", "The first three moduli are a polycrystal's, as Hill's means of Reuss's and Voigt's bounds, and they give the sound speeds and the Debye temperature. The hydrostatic bulk modulus is a single crystal's, in the limit of zero pressure. The minimum conductivity is Cahill's estimate of what vibrations alone would carry in the same solid fully disordered, at high temperature, and isn't the crystal's.", "An elastically stable crystal can still have unstable vibrations."], "caution": "Some of these results are doubtful; see the notes after them.", "structure": {"cell": {"a": 4.029, "c": 13.391}, "sites": [["Sr", "2a", 0, 0, 0], ["Zn", "4d", 0, 0.5, 0.25], ["As", "4e", 0, 0, 0.3671]], "relaxed_in": "r²SCAN", "starting_structure": "a calculated one from the Open Quantum Materials Database"}, "values": {"bulk_modulus_GPa": 56.6, "shear_modulus_GPa": 18.3, "young_modulus_GPa": 49.6, "poisson_ratio": 0.35, "elastically_stable": true, "elastic_constants_GPa": {"C11": 139, "C12": 12.2, "C13": 24.8, "C33": 109, "C44": 5.2, "C66": 14.1}, "density_g_per_cm3": 5.62, "hydrostatic_bulk_modulus_GPa": 56.5, "bulk_modulus_bounds_GPa": [56.5, 56.7], "shear_modulus_bounds_GPa": [10.0, 26.6], "universal_anisotropy_index": 8.2, "bulk_over_shear_modulus": 3.09, "young_moduli_along_x_y_z_GPa": [133, 133, 101], "linear_compressibilities_along_x_y_z_per_TPa": [5.52, 5.52, 6.67], "longitudinal_sound_speed_km_per_s": 3.79, "transverse_sound_speed_km_per_s": 1.8, "mean_sound_speed_km_per_s": 2.03, "debye_temperature_K": 216, "minimum_lattice_thermal_conductivity_W_per_m_K": 0.53}, "ground_state": {"method": "r²SCAN", "program": "dft", "energy_above_hull_meV_per_atom": 78, "magnetic_order": "none"}, "notes_on_the_results": {"notes": ["The crystal is so anisotropic that its polycrystal's shear modulus, and what follows from that, is only a rough guide.", "The remaining notes are on the crystal's structure and ground state.", "The crystal lies 78 meV per atom above another structure of this formula, one from the Materials Project in space group P-3m1.", "In r²SCAN, a gap as narrow as this crystal's is often half the real one, or less."]}, "run_times": {"this_property": ["r²SCAN relaxation in a fixed cell for the elastic constants, 4 runs (5 atoms, 17×17×17 k-mesh): from 18 s (2 steps) to 47 s (4 steps) on 16 vCPUs (Intel Xeon), summing to 2.3 min."]}}